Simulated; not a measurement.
{"formula": "AgCuZnSnTe4", "space_group": "I-4", "property": "point defect", "of": {"defect": "Tb on Ag's site"}, "method": {"name": "r²SCAN+rVV10 supercell at one k-point, searched from several starting structures in PBEsol, corrected for its size, and set against HSE06's band edges, with the 4f electrons of Tb held in the core, as many as Tb³⁺ has", "program": "VASP 6.6.1, with our DFT code for the band edges and the permittivity, and pydefect 0.10.1 for the correction", "known_error": "This sort of defect wasn't checked systematically, but donors' levels deeper than 0.1 eV were 0.4 eV from measured ones on average, and anion vacancies' 0.6 eV; any level at which the 4f shell of Tb gains or loses an electron is missing, and so is any charge that needs one; formation energies were 0.5 eV off for Schottky and Frenkel pairs, nearly all in halides, and a like calculation of neutral oxygen vacancies was 0.8 eV off; those tests had no host whose gap r²SCAN closes."}, "notes": ["Charges from +2 to 0 were calculated, in a supercell of 48 atoms whose images lie 11.6 Å apart. There, at one mean-value k-point, away from Γ, VASP relaxed ten defect structures with PBEsol, and then, with r²SCAN+rVV10, the best at each charge that the defect held. A relaxation stops, often at its first step in the second functional, once it is predicted to gain under 4 meV more in the first or 8 meV in the second, and that gain is counted. One that runs out of steps may have up to 50 meV left. The size correction (after Kumagai and Oba) uses a static permittivity of 10.8 to 11.4 by axis, from our DFT code's perturbation theory with r²SCAN. That functional gives this crystal next to no gap, so the permittivity is a rough one, from a coarse k-mesh that avoids the points of high symmetry, and with the response to a field in HSE06.", "The remaining notes are on the crystal's structure and ground state.", "r²SCAN+rVV10 puts Cu's and Ag's filled d levels too high, so such a compound's gap is typically 0.6 to 1.1 eV too narrow, and can close."], "caution": "Some of these results are doubtful; see the notes after them.", "structure": {"cell": {"a": 6.198, "c": 12.423}, "sites": [["Ag", "2a", 0, 0, 0], ["Cu", "2b", 0, 0, 0.5], ["Zn", "2c", 0, 0.5, 0.25], ["Sn", "2d", 0, 0.5, 0.75], ["Te", "8g", 0.2263, 0.2468, 0.3807]], "relaxed_in": "r²SCAN+rVV10", "starting_structure": "a calculated one from the Open Quantum Materials Database"}, "values": {"host_band_gap_eV": 0.44, "stable_charges": [2, 0], "further_charges_may_be_stable": true, "transition_levels": [{"charges": "+2/0", "above_valence_band_eV": 0.22, "below_conduction_band_eV": 0.22}], "formation_energy_with_fermi_level_at_valence_band_top_eV": {"+2": 2.16, "0": 2.6}, "formation_energy_with_fermi_level_in_mid_gap_eV": 2.6, "growth_for_these_energies": {"favours_the_defect": "most", "chemical_potentials_from_elements_at_0_K_eV": {"Tb": -4.42, "Ag": -0.12}, "in_equilibrium_with": ["the phases into which the crystal would decompose, in its place", "elemental Te", "solid Ag₂Te from the Materials Project", "solid TbTe₃ from the Materials Project"]}}, "ground_state": {"method": "r²SCAN+rVV10", "program": "our DFT code", "energy_above_hull_meV_per_atom": 26, "magnetic_order": "none"}, "notes_on_the_results": {"notes": ["Aligned by the mean electrostatic potential, HSE06's valence-band top lies 0.34 eV below r²SCAN+rVV10's, and its conduction-band bottom 0.12 eV above r²SCAN+rVV10's, whose bands overlap by 0.03 eV with the supercell's settings. Since its bands meet or nearly do, r²SCAN+rVV10's edges needn't be the same states as HSE06's, so whatever rests on them is rough. Spin–orbit coupling is left out, and may narrow that gap by up to a few tenths of an eV. Unless it is said below, a deep level stays put while those edges move, so its depth changes by that edge's shift.", "The level (+2/0) takes more than one electron at once (negative U), and there the charge +1 lies 0.18 eV higher by a hydrogen-like estimate.", "At a charge of +2, it has 4 Te at 2.93 Å, where Ag had 4 Te at 2.75 Å. At a charge of 0, it has 5 Te at 2.93 to 3.14 Å and 1 Cu at 3.30 Å, where Ag had 4 Te at 2.75 Å, and lies 1.1 Å off the site, and one Te atom has moved 0.9 Å towards the defect's site.", "These energies put the crystal 26 meV per atom above its competing phases of other formulas, which is within the functional's error, so it is taken as level with them, which narrows the chemical potentials' range or fixes them.", "The 4f electrons of Tb are held in the core, so any band edge, level or trapping that they would bring is left out. No run was made at a negative charge, since the search stops where PBEsol shows no level of the defect's own for more electrons, so such a state isn't ruled out. That near the valence-band top, and at so high a charge, (+2/0) may not lie in the gap at all, given the error of the correction for the cell's size.", "The level (+2/0) lies inside r²SCAN's own valence band, and would leave the gap if it moved with that edge to HSE06's. Only the nearest neighbours are listed, so longer bonds may be left out."]}, "run_times": {"this_property": ["Our DFT code, r²SCAN single point, 2 runs (8 atoms): 9 s (36 k-points) and 49 s (432 k-points) on 4 vCPUs (Intel Xeon).", "Our DFT code, r²SCAN single point with band energies, 3 runs (8 atoms): from 30 s (75 k-points, bands at 4 k-points) to 54 s (200 k-points, bands at 143 k-points) on 4 vCPUs, summing to 1.9 min.", "Our DFT code, r²SCAN single point with band energies (8 atoms, 200 k-points, bands at 476 k-points): 4 s on one H100 GPU.", "Our DFT code, HSE06 single point with band energies, 2 runs (8 atoms, 75 k-points): 65 s (bands at 3 k-points) and 1.9 min (bands at 2 k-points) on 16 vCPUs (AMD EPYC).", "Our DFT code, HSE06 single point (8 atoms, 75 k-points): 60 s on 16 vCPUs (Intel Xeon 6975P-C).", "Our DFT code, r²SCAN DFPT permittivity and Born charges with their ground state, stopped by an error (8 atoms, 32 k-points): 11 s on 16 vCPUs (AMD EPYC).", "Our DFT code, HSE06 DFPT permittivity and Born charges with their ground state (8 atoms, 32 k-points): 26 min on 16 vCPUs (Intel Xeon 6975P-C).", "Our DFT code, r²SCAN DFPT Γ-point phonons with their ground state (8 atoms, 32 k-points): 63 min on 4 vCPUs (Intel Xeon 6975P-C).", "pydefect, finite-size charge corrections, 9 runs: 3 s each on 4 vCPUs (AMD EPYC), summing to 27 s.", "Its runs, timed or not, include those on the perfect crystal, and any on an element, but not those behind its hull of competing phases."]}}